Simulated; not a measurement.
{"step": "Co(EtCp)2* + H* → Co(EtCp)* + EtCpH*", "covered_by": "H*, 12 in the cell, or 8.1 a nm²", "abbreviations": {"EtCpH": "1-ethylcyclopentadiene, C7H10", "EtCp": "ethylcyclopentadienyl, C7H9"}, "face": "CoSi₂(111)", "about": "Part of a network of reactions for the thermal atomic layer deposition of CoSi2 on itself. The slab was cut from the crystal at rev-vdW-DF2's lattice (a = 5.349 Å), and is 10.7 Å thick, with its lowest 50% of atoms held and Si outermost. In rev-vdW-DF2 it had the lowest surface energy of 18 endings of 9 low-index faces that aren't polar, each in its smallest cell, at chemical potentials midway between those of the film's equilibria with its two neighbouring solids. In rev-vdW-DF2's tests of this slab with Cl, CO and an adatom, a finer k-mesh than the energies' moved an energy of adsorption by up to 0.02 eV (1.6%), a wider cell (where the site was the same) by 0.01 eV (1.2%), and more held layers by 0.09 eV (7.5%), where the percentages are of those energies' mean size.", "method": "Plane-wave PAW DFT in our DFT code. rev-vdW-DF2 made the structures and vibrations, from starts that learned potentials proposed, and r²SCAN+rVV10, optB88-vdW and RPBE are single points on those structures. optB88-vdW is close kin to rev-vdW-DF2, so their agreement shows little. RPBE has no dispersion, so it binds large fragments too weakly, to the slab and to each other. A star marks what is adsorbed. Energies are electronic, with no zero-point energy unless they say so. PET-MAD ran with D3 dispersion. The slab is Co48Si96, with its lowest 72 atoms held, in a cell of 1.49 nm² by 30 Å, with a dipole correction. Its k-mesh is 2×2 shifted for structures and 3×3 shifted for energies, which are extrapolated from a Gaussian smearing of 0.2 eV. Each energy had a search for lower electronic states. rev-vdW-DF2's also tested for a magnet, and the other methods have spin only where it found one. In a bond or a structure the slab's atoms are marked (s) and the layer's (l), and z is from the slab's highest atom under the layer alone. Atoms count as bonded within 1.22 times the sum of their covalent radii plus 0.1 Å, and hollows of different stacking aren't told apart. Wavenumbers are with the slab held still, so by the reduced mass the stretch of a bond to one of its atoms is too low, by up to about half where that atom is much the lighter. The layer is held still too, so the stretch of a heavy atom's bond to one of its light atoms can be several times too low. The layer's copies are spectators, and whatever the equation names is added to them. Every structure has that same count, which stay whole on the slab but are arranged anew, and its energy is taken against the layer alone, as its own search arranged it, which needn't be the lowest way. What is added can squeeze the spectators into the rest of a small cell, which can cost more than on a wide face at this coverage. Only a metal atom that is added, bare or in a complex, may bond to spectators, and not if one of its ligands is their like. Any other bond to one counts as another species, and so as another step. Whether such a layer would form, or last at a process's temperature, isn't tested here. Each reactant and product is at its lowest found, in a cell of its own with the whole layer. But Co(EtCp)2* was sought by landing the free molecule, so a lower form may lie behind a barrier. A path may pass through such a form, and the values still count from the given one.", "the_layer_alone_in_rev-vdW-DF2": {"copies_by_their_bonds": {"H to 1 Co and 1 Si": 12}}, "search": "The learned potential PET-MAD began 64 scans, and refined the lowest. DFT tried 2 of its lowest paths, and a lower one may exist. Moves between sites, of the spectators too, are taken to be faster than the step.", "known_errors": ["Against 15 barriers of small molecules on Ru, Rh, Ir and NiAl, derived from measurements (three are those of functionals that match molecular beams, one of them RPBE), the mean absolute error was 0.41 eV (46% of the mean size) in rev-vdW-DF2, 0.50 (55%) in r²SCAN+rVV10, 0.35 (39%) in optB88-vdW and 0.16 (18%) in RPBE. On average rev-vdW-DF2 put the 7 from the gas 0.56 eV (77%) too low, the 5 splittings on the surface 0.29 eV (31%) too low and the 3 recombinations 0.28 eV (22%) too high. In rev-vdW-DF2, 29 differences between them of over 0.2 eV (0.87 on average) were 58% off, and 86% had the right sign. So rev-vdW-DF2 missed our pass mark (0.2 eV and 25%, with differences under 50% off and 85% right in sign). RPBE met it. Trends between faces are barely tested. No measured case had a halogen, a precursor or a large ligand, or was on Mo or a silicide.", "In all 26 whole reactions that were checked against tabulated enthalpies (of metal halides, carbonyls and RuO₄), all four methods put the way from the gaseous precursor to the film too far uphill, by a mean 1.6 to 1.9 eV a molecule (47% to 57% of the mean size). Their spread doesn't show this error, and how it's shared among the steps is unknown.", "That check is of clean faces. Among spectators only two values were checked, water's binding among O on Ru and CO's barrier to burning among O on Rh (with 0.44 of a layer, against the measured 0.5), and the mean absolute error was 0.18 eV (20% of the mean size) in rev-vdW-DF2, 0.33 (37%) in r²SCAN+rVV10, 0.18 (21%) in optB88-vdW and 0.27 (30%) in RPBE. These are too few for a pass.", "A lower arrangement may exist. A fragment that is no step's reactant has seldom had such a start.", "Of 161 random states and tops on covered faces, a search twice as long from another seed found one lower by over 0.1 eV for 29 (18%), by 1.12 eV at most, and only a higher one for 25. It found one for 1 of the 2 that had none.", "In 14 random cases with no spin in the narrower cells, VASP's r²SCAN+rVV10 gave the saddles' heights over their two ends within 0.008 eV of this program's on average (1.0% of their mean size), and 0.04 eV at worst."], "outcome": "On the lowest proposed path DFT couldn't converge this step's saddle, so the barrier is only an estimate, which may be too high or too low. The top is no stationary point: DFT relaxed it with its reacting coordinates held where PET-MAD's path was highest, and with springs on any other bond within the adsorbate that was about to part. Its distances from the slab were held too, as a first relaxation slid away from that point or was otherwise unsound. ", "in_rev-vdW-DF2": {"apart": {"Co(EtCp)2*": "C to 1 Si", "H*": "H to 1 Co and 1 Si"}, "at_the_top": {"bonds_to_the_slab_Å": {"C30–Si(s)": [1.96], "H34–Co(s)": [1.62], "H34–Si(s)": [1.7]}, "own_bonds_Å": {"C2–C6": 1.53, "Co1–C9": 2.08, "C6–C9": 1.5, "Co1–C10": 2.07, "C9–C10": 1.44, "Co1–C12": 2.06, "C10–C12": 1.43, "Co1–C14": 2.04, "C12–C14": 1.43, "Co1–C16": 2.04, "C9–C16": 1.43, "C14–C16": 1.44, "C18–C22": 1.53, "C22–C25": 1.49, "C25–C26": 1.43, "C26–C28": 1.38, "Co1–C30": 2.13, "C28–C30": 1.47, "Co1–H31": 1.73, "C30–H31": 1.17, "Co1–C32": 2.03, "C25–C32": 1.41, "C30–C32": 1.5}, "bader_charge_e": -0.83, "bader_charges_e": {"Co1": 0.62, "C2": 0.02, "C6": 0.06, "C9": -0.09, "C10": -0.13, "C12": -0.1, "C14": -0.1, "C16": -0.13, "C18": 0.03, "C22": 0.05, "C25": -0.02, "C26": -0.04, "C28": -0.04, "C30": -0.61, "C32": -0.18}, "work_function_eV": {"the_layer_alone": 4.3, "with_it": 3.9}, "moment_of_the_cell_μB": 1.6, "wavenumbers_cm-1": "16 25 31 59 65 71 76 81 94 95 127 134 169 196 228 238 275 279 317 335 336 349 406 428 436 537 549 552 576 610 613 666 691 731 758 765 775 781 796 799 819 846 857 874 884 903 930 967 967 985 999 1024 1035 1038 1040 1045 1050 1057 1083 1176 1183 1206 1210 1239 1242 1284 1301 1319 1333 1340 1350 1355 1366 1376 1404 1415 1418 1436 1441 1447 1449 1458 1485 1542 2300 2863 2894 2920 2925 2930 2932 2985 2990 3004 3008 3010 3086 3111 3124 3126 3135 3144", "to_the_nearest_spectators_Å": ["H33–H(l) 2.21", "H8–H(l) 2.38", "H34–H(l) 2.46"], "structure_Å": "Co1 0.00 0.00 3.27; C2 -2.04 -3.32 3.34; H3 -2.43 -2.52 2.70; H4 -2.28 -4.28 2.86; H5 -2.59 -3.29 4.30; C6 -0.54 -3.18 3.56; H7 -0.18 -4.00 4.21; H8 -0.01 -3.31 2.60; C9 -0.12 -1.88 4.17; C10 1.22 -1.37 4.23; H11 2.09 -1.87 3.80; C12 1.21 -0.13 4.93; H13 2.07 0.52 5.11; C14 -0.14 0.15 5.31; H15 -0.48 1.05 5.82; C16 -0.97 -0.92 4.82; H17 -2.04 -0.99 4.95; C18 -2.91 3.30 3.65; H19 -3.19 2.88 2.67; H20 -2.90 2.47 4.38; H21 -3.69 4.01 3.94; C22 -1.55 3.99 3.60; H23 -1.59 4.82 2.86; H24 -1.33 4.48 4.56; C25 -0.39 3.11 3.24; C26 0.98 3.50 3.32; H27 1.33 4.41 3.81; C28 1.77 2.57 2.69; H29 2.86 2.57 2.63; C30 0.91 1.53 2.10; H31 1.33 0.45 2.26; C32 -0.47 1.86 2.60; H33 -1.38 1.55 2.08; H34 0.11 3.92 0.90; Si(s) 0.93 1.42 0.15; Co(s) -0.21 3.31 -0.57; Si(s) 0.83 5.18 0.01; H(l) -3.07 0.66 0.95; H(l) 0.20 -4.99 0.92; H(l) 2.08 5.38 1.04"}}, "notes": ["Co(EtCp)2* is bound differently on the clean face (no bond to the slab), so the two faces' values are of unlike states.", "Some of the clean face's values are from a cell of another width.", "The clean face's top is no saddle."], "doubts": ["Some of these results are doubtful; see the notes after them."], "notes_on_the_results": {"doubts": ["Co(EtCp)2* on the clean face has no bond to the surface, but a Bader charge of +0.62 e in rev-vdW-DF2. The energy of such a transfer of charge depends on the cell's area, and these functionals tend to overstate it."]}, "run_times": ["a search for a fragment's layers with the learned potential PET-MAD (179 atoms): 4,039 s on 16 vCPUs (Intel Xeon).", "anneals by molecular dynamics, and relaxations with a learned potential, and not DFT (156 atoms): 36 s on one shared H100.", "relaxations with a learned potential, and not DFT (156 atoms): 1 s on one shared H100.", "rev-vdW-DF2 relaxation of a slab in our DFT code, 4 runs (156 atoms): 91 to 229 s each on 16 vCPUs (AMD EPYC, Intel Xeon).", "rev-vdW-DF2 single point on a slab in our DFT code, with a search for lower electronic states, 3 runs (156 atoms): 85 to 749 s each on 16 vCPUs (AMD EPYC, Intel Xeon).", "a search for a fragment's poses with the learned potential PET-MAD (177 atoms): 1,733 s on 16 vCPUs (AMD EPYC).", "a search for a step's saddles with the learned potential PET-MAD, 2 runs (178 to 190 atoms): 10,014 to 15,179 s each on 16 vCPUs (AMD EPYC, Intel Xeon).", "a search for a fragment's poses among spectators with the learned potential PET-MAD (189 atoms): 1,059 s on 16 vCPUs (Intel Xeon).", "rev-vdW-DF2 search for a saddle and its ends in our DFT code, with the learned potential PET-MAD choosing the steps (190 atoms): 38,992 s on 16 vCPUs (Intel Xeon).", "r²SCAN+rVV10 single point on a slab in our DFT code, with a search for lower electronic states (156 atoms): 879 s on 16 vCPUs (Intel Xeon).", "optB88-vdW single point on a slab in our DFT code, with a search for lower electronic states (156 atoms): 81 s on 16 vCPUs (AMD EPYC).", "RPBE single point on a slab in our DFT code, with a search for lower electronic states (156 atoms): 118 s on 16 vCPUs (Intel Xeon).", "rev-vdW-DF2 relaxation of a held top in our DFT code, with the learned potential PET-MAD choosing the steps (190 atoms): 364 s on 16 vCPUs (Intel Xeon).", "rev-vdW-DF2 single point on a slab in our DFT code, with a search for lower electronic states (190 atoms): 1,021 s on 32 vCPUs (Intel Xeon).", "r²SCAN+rVV10 single point on a slab in our DFT code, with a search for lower electronic states (190 atoms): 1,947 s on 32 vCPUs (Intel Xeon).", "optB88-vdW single point on a slab in our DFT code, with a search for lower electronic states (190 atoms): 836 s on 32 vCPUs (Intel Xeon).", "RPBE single point on a slab in our DFT code, with a search for lower electronic states (190 atoms): 459 s on 32 vCPUs (Intel Xeon).", "rev-vdW-DF2 force constants of an adsorbate by finite differences in our DFT code, 6 runs (190 atoms): 1,703 to 7,339 s each on 16 vCPUs (AMD EPYC, Intel Xeon)."]}